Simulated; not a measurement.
{"formula": "SmIr3B2", "space_group": "P6/mmm", "property": "surface energy and work function", "of": {"face": "(1 0 -1 0)", "terminations": ["SmIr, with B at 1.58 Å beneath it as cut", "B, with 2 Ir at 0.79 Å beneath it as cut"]}, "method": {"name": "r²SCAN on a slab", "program": "our DFT code", "known_error": "In our r²SCAN tests, work functions were 0.2 eV too low on average and up to 0.7 (37 faces of 16 crystals), and five elements' mean surface energies within 21% of measurement; compounds' are untested."}, "notes": ["The surface stress is rough: in our test on one face of a metal, it went from 0.8 to 1.9 N/m with the mesh and the thickness.", "The cut breaks 23.3 Sm–Ir (3.15 Å), 17.5 Sm–B (3.16 Å), 11.7 Ir–B (2.22 Å) and 11.7 Ir–Ir (2.74 Å) bonds per nm², for the two new faces together.", "The slab's two sides differ, so its energy and stress are their means, and any pair of numbers is in the order of the terminations.", "The slab is bare and stoichiometric. A learned potential (PET-OMat) chose its cut and starting positions, from which r²SCAN relaxed it, with its middle held. A reconstruction may have been missed, and no other thickness was tried.", "The values leave out spin–orbit coupling.", "The remaining notes are on the crystal's structure and ground state.", "Sm is calculated as trivalent, with its 4f electrons held in the core, so their moment and levels are left out. Its PAW file is pslibrary's, regenerated with an added f projector that was set by agreement with VASP.", "The ground state's values with spin–orbit coupling are our DFT code's without it, plus the changes that VASP finds in r²SCAN, since our DFT code can't add it with our PAW files that hold 4f electrons in the core."], "values": {"mean_surface_energy_J_per_m2": 2.33, "work_function_eV": [4.53, 5.32], "mean_tensile_surface_stress_averaged_over_directions_N_per_m": 1.6, "outer_atoms_move_out_from_slab_middle_A": [{"Sm": -0.16, "Ir": 0.02}, {"B": -0.49}]}, "structure": {"cell": {"a": 5.48, "c": 3.127}, "sites": [["Sm", "1a", 0, 0, 0], ["Ir", "3g", 0.5, 0, 0.5], ["B", "2c", "1/3", "2/3", 0]], "relaxed_in": "r²SCAN", "starting_structure": "a calculated one from the Materials Project", "slab": {"atoms": 18, "thickness_A": 14.2, "surface_cell": {"a": 3.13, "b": 5.48, "gamma": 90.0}}}, "ground_state": {"method": "r²SCAN", "program": "our DFT code", "energy_above_hull_meV_per_atom": 20, "magnetic_order_without_4f_moments": "none"}, "run_times": {"this_property": ["The learned potential PET-OMat, first guess at the structure, which DFT may not use (6 atoms): 8 s on 4 vCPUs (AMD EPYC).", "The learned potential PET-OMat, screening and relaxations of candidate slabs, 3 runs (at most 112 atoms): from 35 s (1 face) to 3.6 min (11 faces) on 16 vCPUs (AMD EPYC), summing to 5.0 min.", "Our DFT code, r²SCAN relaxation in a fixed cell (30 atoms, 49 k-points, cell with vacuum, 6 steps): 2.4 min on 4 vCPUs (Intel Xeon Platinum 8488C).", "Our DFT code, r²SCAN relaxation in a fixed cell, 3 runs (cell with vacuum): from 18 s (18 atoms, 84 k-points, 5 steps) to 3.0 min (60 atoms, 24 k-points, 8 steps) on 16 vCPUs (AMD EPYC), summing to 4.4 min.", "Our DFT code, r²SCAN single point, 3 runs: from 4 s (12 atoms, 1,350 k-points) to 6 s (60 atoms, 54 k-points, cell with vacuum) on one H100 GPU, summing to 16 s.", "Our DFT code, r²SCAN single point, 2 runs (6 atoms): 31 s (2,520 k-points) and 44 s (2,500 k-points) on 4 vCPUs.", "Our DFT code, r²SCAN single point, 3 runs: from 15 s (12 atoms, 1,260 k-points) to 60 s (60 atoms, 60 k-points, cell with vacuum) on 16 vCPUs (AMD EPYC), summing to 97 s.", "Together these used 3.2 vCPU-hours and 16 s of an H100.", "These runs were for 4 cuts of its faces together."]}}